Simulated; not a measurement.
{"formula": "Zn2OSe", "space_group": "I-42d", "property": "second-order optical susceptibility", "method": {"name": "r²SCAN perturbation theory to third order, for the electrons at low frequency with the ions held", "program": "The DFT code, with our own scripts for the figures over directions", "known_error": "In our tests on CdTe, ZnGeP₂, GaAs and ZnO, whose gaps in r²SCAN are under 1.5 eV, the largest entries were 1.2, 1.2, 1.35 and 3.2 times those measured with infrared light (ZnO's by Zu et al., arXiv:2304.14532), and a smaller entry was far rougher."}, "notes": ["The response has local fields but no excitons, and keeps r²SCAN's own gap, which is about 1.2 eV on its k-mesh, though a mesh can miss the band edges.", "d is half of χ⁽²⁾, in Voigt's notation with x, y and z along a, b and c. Symmetry, and Kleinman's at low frequency, gives the entries that aren't listed, and all change sign in the inverted crystal.", "A powder's d is Kurtz and Perry's root mean square over orientations, which ignores phase matching. The largest d is a size, without its sign.", "Miller's ratio is the powder's d over the cube of the mean linear susceptibility.", "A direction in square brackets is a lattice vector's.", "r²SCAN can make the gap of an oxide of Zn far too narrow and the electrons' response too large, as in our tests it made ZnO's d₃₃ three times what Zu et al. (arXiv:2304.14532) measured.", "The remaining notes are on the crystal's structure and ground state.", "The gap of an oxide of Zn, Cd, In or tetravalent Sn in r²SCAN is often half the real one."], "structure": {"cell": {"a": 5.092, "c": 10.129}, "sites": [["Zn", "8d", 0.176, 0.25, 0.125], ["O", "4a", 0, 0, 0], ["Se", "4b", 0, 0, 0.5]], "relaxed_in": "r²SCAN", "starting_structure": "a calculated one from the Alexandria database"}, "values": {"powder_d_pm_per_V": 4.44, "largest_d_with_pump_and_harmonic_polarised_alike_pm_per_V": 6.07, "light_polarised_for_that_d": "along [221]", "d_pm_per_V": {"d14": 5.26}, "refractive_indices_for_light_polarised": {"across c": 2.445, "along c": 2.495}, "miller_ratio_pm_per_V": 0.034}, "ground_state": {"method": "r²SCAN", "program": "dft", "energy_above_hull_meV_per_atom": 102, "magnetic_order": "none"}, "run_times": {"this_property": ["r²SCAN DFPT Raman tensors and χ⁽²⁾ with their ground state (8 atoms, 5×5×5 k-mesh, 12×12×12 k-mesh for the density and further k-points of its own for the field's response): 5.5 min on 16 vCPUs (Intel Xeon)."]}}